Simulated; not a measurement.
{"formula": "Ba2La3Si7", "space_group": "P-62m", "property": "surface energy and work function", "of": {"face": "(0 0 0 1)", "terminations": ["La3Si3, with Ba2Si4 at 2.08 Å beneath it as cut", "Ba2Si4, with La3Si3 at 2.08 Å beneath it as cut"]}, "method": {"name": "r²SCAN on a slab", "program": "dft", "known_error": "In our r²SCAN tests, work functions were 0.2 eV too low on average and up to 0.7 (37 faces of 16 crystals), and five elements' mean surface energies within 21% of measurement; compounds' are untested."}, "notes": ["The surface stress is rough: in our test on one face of a metal, it went from 0.8 to 1.9 N/m with the mesh and the thickness.", "The slab's two sides differ, so its energy and stress are their means, and any pair of numbers is in the order of the terminations.", "The slab is bare and stoichiometric. A learned potential (PET-OMat) chose its cut and starting positions, from which r²SCAN relaxed it, with its middle held. A reconstruction may have been missed, and no other thickness was tried."], "values": {"mean_surface_energy_J_per_m2": 0.71, "work_function_eV": [3.0, 2.99], "mean_tensile_surface_stress_averaged_over_directions_N_per_m": 1.5, "outer_atoms_move_out_from_slab_middle_A": [{"La": -0.04, "Si": -0.03}, {"Ba": 0.18, "Si": 0.02}]}, "structure": {"cell": {"a": 9.318, "c": 4.158}, "sites": [["Ba", "2c", "1/3", "2/3", 0], ["La", "3g", 0.253, 0, 0.5], ["Si", "1a", 0, 0, 0], ["Si", "3f", 0.7383, 0, 0], ["Si", "3g", 0.5978, 0, 0.5]], "relaxed_in": "r²SCAN", "starting_structure": "a calculated one, made by putting other elements into a structure from the Materials Project or the Crystallography Open Database and relaxing it with the learned potential PET-OMat", "slab": {"atoms": 36, "thickness_A": 12.5, "surface_cell": {"a": 9.32, "b": 9.32, "gamma": 120.0}}}, "ground_state": {"method": "r²SCAN", "program": "dft", "energy_above_hull_meV_per_atom": 14, "magnetic_order": "none"}, "notes_on_the_results": {"notes": ["The cut breaks 12.0 La–Si (3.14 to 3.17 Å), 8.0 Ba–La (4.11 Å), 8.0 Ba–Si (3.52 Å), 4.0 Si–Si (2.46 Å) and 2.7 Ba–Ba (4.16 Å) bonds per nm², for the two new faces together."]}, "run_times": {"this_property": ["The learned potential PET-OMat, first guess at the structure, which DFT may not use (12 atoms): 5 s on 4 vCPUs (AMD EPYC).", "The learned potential PET-OMat, screening and relaxations of candidate slabs, 3 runs (at most 112 atoms): from 29 s (1 face) to 3.1 min (11 faces) on 16 vCPUs, summing to 5.0 min.", "r²SCAN relaxation in a fixed cell, 4 runs (cell with vacuum): from 30 s (36 atoms, 16 k-points, 6 steps) to 3.3 min (36 atoms, 27 k-points, 6 steps) on 16 vCPUs (Intel Xeon), summing to 6.5 min.", "r²SCAN single point, 6 runs: from 18 s (12 atoms, 702 k-points) to 94 s (36 atoms, 52 k-points, cell with vacuum) on 16 vCPUs, summing to 4.6 min.", "r²SCAN single point (12 atoms, 576 k-points): 58 s on 4 vCPUs (Intel Xeon).", "Together these used 4.3 vCPU-hours.", "These runs were for 4 cuts of its faces together."]}}